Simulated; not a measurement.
{"formula": "Mn7FeO10Cl3", "space_group": "Fm-3m", "property": "refractive index and optical absorption", "method": {"name": "r²SCAN+U by independent particles, moved to HSE06's gap, without excitons, local fields, phonons or spin–orbit coupling", "program": "dft", "known_error": "We have no test on magnets, and in our tests on 54 other crystals with direct gaps over 1.2 eV, it missed the refractive index measured below the gap by 3% on average."}, "notes": ["In a magnet one shift for all transitions is crude, and those within an ion's own shell, which colour many such crystals, are missing.", "The onsets share the error of HSE06's gap. In our tests on 44 magnetic insulators of 3d metals, HSE06 missed the measured gap, mostly an edge of absorption, by 0.7 eV on average, and was usually too wide.", "The remaining notes are on the crystal's structure and ground state.", "In our tests on oxides, the gap in r²SCAN with a U missed measured ones by 0.5 eV on average, and was about as often too wide as too narrow.", "r²SCAN+U can choose the wrong magnetic order, or give one to a crystal that really has none."], "caution": "The crystal's structure or ground state is in some doubt; see the notes after the results.", "structure": {"cell": {"a": 13.144}, "sites": [["Mn", "4a", 0, 0, 0], ["Mn", "4b", 0.5, 0.5, 0.5], ["Mn", "48h", 0, 0.1761, 0.1761], ["Fe", "8c", 0.25, 0.25, 0.25], ["O", "32f", 0.1006, 0.1006, 0.1006], ["O", "48g", 0.0955, 0.25, 0.25], ["Cl", "24e", 0.3037, 0, 0]], "relaxed_in": "r²SCAN+U (U = 1.7 eV on Mn and 2.5 eV on Fe)", "starting_structure": "a calculated one from the Materials Project"}, "values": {"refractive_index_at_long_wavelengths": 2.13, "electronic_permittivity": 4.52, "refractive_index_at_589_nm": 2.23, "abbe_number": 13, "onset_of_direct_absorption_at_1_per_μm_eV": 3.03, "onset_above_band_gap_eV": 0.1, "onset_of_direct_absorption_at_10_per_μm_eV": 3.67, "direct_absorption_at_589_nm_per_μm": 0, "efficiency_of_an_ideal_solar_cell_0.5_μm_thick_by_direct_absorption_percent": 4.5}, "ground_state": {"method": "r²SCAN+U", "program": "dft", "energy_above_hull_meV_per_atom": 0, "magnetic_order": "ferrimagnetic", "kind_of_order_is_decided_in_this_method": false}, "notes_on_the_results": {"notes": ["Every transition is moved up by 1.17 eV, which makes the least direct gap 2.93 eV, as in HSE06. That is also its band gap.", "The transition across r²SCAN+U's least direct gap, at Γ, is weak: its Kane energy 2|p|²/m is 0.09 eV, as a mean over polarisations. That is summed over the 3 transitions within about 0.03 eV of the lowest. The first transition at that point whose mean Kane energy is 1 eV or more lies 1.77 eV higher.", "Up to 10 eV, the mean ε₂, smoothed by 0.1 eV, has peaks of 3.0 at 4.1 eV and 5.4 at 6.3 eV.", "Sunlight (AM1.5G) offers 2.3 mA/cm² above the band gap of 2.93 eV, of which a film 500 nm thick on a mirror, with no reflection at its front, absorbs 1.9. With only the radiative loss of a perfect absorber with that gap, a film's efficiency would be 4.5%.", "The remaining notes are on the crystal's structure and ground state.", "The magnetic order is undecided, since the lowest states are too close to rank with confidence.", "The gap depends on the order: in r²SCAN+U and on the same k-points, another state, with opposed spins and no net moment, has a gap that is 0.23 eV wider."]}, "run_times": {"this_property": ["HSE06 single point with band energies (42 atoms, 16 k-points, bands at 2 k-points, spin-polarised): 71 s on 32 vCPUs (AMD EPYC).", "r²SCAN+U single point with independent-particle optics (42 atoms, 4×4×4 k-mesh, 424 bands, k·p interpolation between the k-points, spin-polarised): 1.8 min on 16 vCPUs (AMD EPYC).", "r²SCAN+U single point with independent-particle optics (42 atoms, 4×4×4 k-mesh, 1 k-point for the optics, 139 empty bands, spin-polarised): 73 s on 16 vCPUs (AMD EPYC).", "Together these used 86 vCPU-minutes."]}}